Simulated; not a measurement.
{"material": "amorphous P₀.₆Si₀.₄O₂.₃ on GaN", "family": "amorphous insulators on GaN and silicon carbide", "design": {"channel": "GaN", "host": "P", "guest": "Si", "share": 0.4, "nitrogen": 0}, "what": "one periodic stack of amorphous P₀.₆Si₀.₄O₂.₃ and GaN(0001), with two interfaces", "formula": "Ga120H18N120O94P22Si15", "method": "Quenched from the melt with the learned potential PET-MAD, and partly relaxed in r²SCAN with the channel's inner planes held. The barriers use this stack's line-up, HSE06 edges for the channel, and dielectric-dependent PBE0 edges for the vibrating glass. The channel is two mirrored halves, whose backs are capped with hydrogen and face each other across a gap.", "check_against_measurements": {"summary": "Barriers for holes were compared with 18 photoemission values from three groups, mostly of simple oxides on GaN. A change of insulator within one group's values was 0.63 eV off, against 1.03 eV for predicting no change, but among the metal oxides alone it was hardly better than predicting no change. Barriers for electrons failed the same check (1.6 eV off, no better than no change), and oxynitrides, the interface's own dipole and the other properties are unchecked.", "properties": {"barrier for holes": {"bar": "missed, with an error in a change of 0.63 eV, where 0.5 was allowed and predicting no change gives 1.03", "least_change_taken_as_resolved": "0.65 eV"}}, "failed": {"barrier for electrons": "an error in a change of 1.63 eV, against a bar of 0.50 and 1.60 for predicting no change"}}, "known_limit": "Against 12 measured cases on GaN and SiC, ten of this method's conduction edges were within about 0.8 eV, as often high as low. MgO's was about 3 eV too low, and that of an oxide of Al and Ti 1.5 eV too high. So a change in the barrier for electrons between insulators was no better than predicting none.", "caveats": ["By our own rule, a cell is partly crystallised if its cations' strongest Bragg peak is over half a perfect crystal's. Glassy ones have 0.15 to 0.4 of it, and some lie between.", "The hybrid's gaps of these glasses can miss those of real films by about 2 eV either way. Silica's is 9.9 eV against a measured 8.9 (Afanas'ev and Stesmans, 2000), and MgO's barriers on GaN are 2.3 eV for holes and 0.1 for electrons, against a measured 1.2 and 2.8 (Supardan and colleagues, 2019)."], "quench_ps": 13.8, "partly_crystallised": false, "strongest_bragg_peak_of_the_cations": 0.189, "barriers_ev": {"electrons": 4.232, "holes": 2.13}, "r2scan_gap_at_one_k_point_ev": 1.722, "largest_force_left_ev_angstrom": 0.088, "structure_from_learned_potential": {"lattice_angstrom": [[9.567, 5.524, 0.0], [-9.567, 5.524, 0.0], [0.0, 0.0, 51.55]], "sites_fractional": [["Ga", 0.9981, 0.5052, 0.5459], ["Ga", 0.1683, 0.8328, 0.5455], ["Ga", 0.0017, 0.9999, 0.5444], ["Ga", 0.1687, 0.3432, 0.5461], ["Ga", 0.3411, 0.6713, 0.5437], ["Ga", 0.334, 0.1672, 0.5452], ["Ga", 0.5001, 0.5013, 0.5372], ["Ga", 0.6659, 0.8371, 0.5437], ["Ga", 0.5002, 0.0051, 0.5447], ["Ga", 0.6646, 0.3314, 0.5456], ["Ga", 0.83, 0.6671, 0.5453], ["Ga", 0.8344, 0.168, 0.5471], ["N", 0.1688, 0.6662, 0.5327], ["N", 0.3293, 0.9989, 0.5318], ["N", 0.1676, 0.1728, 0.5338], ["N", 0.3335, 0.5008, 0.5303], ["N", 0.5024, 0.8405, 0.5315], ["N", 0.5, 0.3338, 0.5313], ["N", 0.6662, 0.6695, 0.5307], ["N", 0.8376, 0.0045, 0.5325], ["N", 0.6713, 0.1686, 0.5323], ["N", 0.8297, 0.5001, 0.5329], ["N", 0.0005, 0.8317, 0.5326], ["N", 0.998, 0.3372, 0.5337], ["Ga", 0.1665, 0.6665, 0.4945], ["Ga", 0.3325, 0.9992, 0.4943], ["Ga", 0.1673, 0.1681, 0.4949], ["Ga", 0.3315, 0.4997, 0.4928], ["Ga", 0.5004, 0.8348, 0.4939], ["Ga", 0.5002, 0.3315, 0.4933], ["Ga", 0.6684, 0.6686, 0.493], ["Ga", 0.8344, 0.0017, 0.4944], ["Ga", 0.6679, 0.1667, 0.4946], ["Ga", 0.8326, 0.4996, 0.4947], ["Ga", 0.0006, 0.833, 0.4944], ["Ga", 0.9989, 0.3336, 0.4951], ["N", 0.0, 0.5, 0.4815], ["N", 0.1667, 0.8333, 0.4815], ["N", 0.0, 0.0, 0.4815], ["N", 0.1667, 0.3333, 0.4815], ["N", 0.3333, 0.6667, 0.4815], ["N", 0.3333, 0.1667, 0.4815], ["N", 0.5, 0.5, 0.4815], ["N", 0.6667, 0.8333, 0.4815], ["N", 0.5, 0.0, 0.4815], ["N", 0.6667, 0.3333, 0.4815], ["N", 0.8333, 0.6667, 0.4815], ["N", 0.8333, 0.1667, 0.4815], ["Ga", 0.0, 0.5, 0.4435], ["Ga", 0.1667, 0.8333, 0.4435], ["Ga", 0.0, 0.0, 0.4435], ["Ga", 0.1667, 0.3333, 0.4435], ["Ga", 0.3333, 0.6667, 0.4435], ["Ga", 0.3333, 0.1667, 0.4435], ["Ga", 0.5, 0.5, 0.4435], ["Ga", 0.6667, 0.8333, 0.4435], ["Ga", 0.5, 0.0, 0.4435], ["Ga", 0.6667, 0.3333, 0.4435], ["Ga", 0.8333, 0.6667, 0.4435], ["Ga", 0.8333, 0.1667, 0.4435], ["N", 0.1667, 0.6667, 0.4311], ["N", 0.3333, 1.0, 0.4311], ["N", 0.1667, 0.1667, 0.4311], ["N", 0.3333, 0.5, 0.4311], ["N", 0.5, 0.8333, 0.4311], ["N", 0.5, 0.3333, 0.4311], ["N", 0.6667, 0.6667, 0.4311], ["N", 0.8333, 1.0, 0.4311], ["N", 0.6667, 0.1667, 0.4311], ["N", 0.8333, 0.5, 0.4311], ["N", 0.0, 0.8333, 0.4311], ["N", 1.0, 0.3333, 0.4311], ["Ga", 0.1667, 0.6667, 0.3931], ["Ga", 0.3333, 1.0, 0.3931], ["Ga", 0.1667, 0.1667, 0.3931], ["Ga", 0.3333, 0.5, 0.3931], ["Ga", 0.5, 0.8333, 0.3931], ["Ga", 0.5, 0.3333, 0.3931], ["Ga", 0.6667, 0.6667, 0.3931], ["Ga", 0.8333, 1.0, 0.3931], ["Ga", 0.6667, 0.1667, 0.3931], ["Ga", 0.8333, 0.5, 0.3931], ["Ga", 0.0, 0.8333, 0.3931], ["Ga", 1.0, 0.3333, 0.3931], ["N", 0.0, 0.5, 0.3807], ["N", 0.1667, 0.8333, 0.3807], ["N", 0.0, 0.0, 0.3807], ["N", 0.1667, 0.3333, 0.3807], ["N", 0.3333, 0.6667, 0.3807], ["N", 0.3333, 0.1667, 0.3807], ["N", 0.5, 0.5, 0.3807], ["N", 0.6667, 0.8333, 0.3807], ["N", 0.5, 0.0, 0.3807], ["N", 0.6667, 0.3333, 0.3807], ["N", 0.8333, 0.6667, 0.3807], ["N", 0.8333, 0.1667, 0.3807], ["Ga", 0.0, 0.5, 0.3428], ["Ga", 0.1667, 0.8333, 0.3428], ["Ga", 0.0, 0.0, 0.3428], ["Ga", 0.1667, 0.3333, 0.3428], ["Ga", 0.3333, 0.6667, 0.3428], ["Ga", 0.3333, 0.1667, 0.3428], ["Ga", 0.5, 0.5, 0.3428], ["Ga", 0.6667, 0.8333, 0.3428], ["Ga", 0.5, 0.0, 0.3428], ["Ga", 0.6667, 0.3333, 0.3428], ["Ga", 0.8333, 0.6667, 0.3428], ["Ga", 0.8333, 0.1667, 0.3428], ["N", 0.1667, 0.6667, 0.3303], ["N", 0.3333, 1.0, 0.3303], ["N", 0.1667, 0.1667, 0.3303], ["N", 0.3333, 0.5, 0.3303], ["N", 0.5, 0.8333, 0.3303], ["N", 0.5, 0.3333, 0.3303], ["N", 0.6667, 0.6667, 0.3303], ["N", 0.8333, 1.0, 0.3303], ["N", 0.6667, 0.1667, 0.3303], ["N", 0.8333, 0.5, 0.3303], ["N", 0.0, 0.8333, 0.3303], ["N", 1.0, 0.3333, 0.3303], ["H", 0.3333, 1.0, 0.3106], ["H", 0.1667, 0.1667, 0.3106], ["H", 0.3333, 0.5, 0.3106], ["H", 0.5, 0.8333, 0.3106], ["H", 0.6667, 0.6667, 0.3106], ["H", 0.6667, 0.1667, 0.3106], ["H", 0.8333, 0.5, 0.3106], ["H", 0.0, 0.8333, 0.3106], ["H", 1.0, 0.3333, 0.3106], ["Ga", 0.002, 0.5006, 0.9994], ["Ga", 0.1776, 0.834, 0.9995], ["Ga", 0.0086, 0.0028, 0.9995], ["Ga", 0.165, 0.3273, 0.9988], ["Ga", 0.3415, 0.6687, 0.0008], ["Ga", 0.3392, 0.1644, 0.0006], ["Ga", 0.4958, 0.4938, 0.0016], ["Ga", 0.6723, 0.8375, 0.0031], ["Ga", 0.5059, 0.0027, 0.9969], ["Ga", 0.6689, 0.3337, 0.0002], ["Ga", 0.8319, 0.666, 0.9998], ["Ga", 0.8365, 0.1663, 0.0008], ["N", 0.1706, 0.6633, 0.012], ["N", 0.3403, 0.9985, 0.0129], ["N", 0.174, 0.1678, 0.0129], ["N", 0.3298, 0.496, 0.0124], ["N", 0.5044, 0.8374, 0.0126], ["N", 0.5039, 0.3343, 0.0131], ["N", 0.6644, 0.6634, 0.0126], ["N", 0.8425, 0.0023, 0.0136], ["N", 0.6688, 0.1677, 0.0123], ["N", 0.8377, 0.5038, 0.012], ["N", 0.0044, 0.8307, 0.0107], ["N", 0.0027, 0.3355, 0.0119], ["Ga", 0.167, 0.666, 0.0501], ["Ga", 0.335, 0.9999, 0.0501], ["Ga", 0.168, 0.1672, 0.0503], ["Ga", 0.332, 0.4989, 0.0503], ["Ga", 0.5001, 0.8349, 0.0504], ["Ga", 0.5005, 0.333, 0.0506], ["Ga", 0.6664, 0.6657, 0.0507], ["Ga", 0.8356, 0.0013, 0.0508], ["Ga", 0.6661, 0.1661, 0.0499], ["Ga", 0.8341, 0.5004, 0.0501], ["Ga", 0.0011, 0.8333, 0.0496], ["Ga", 0.0008, 0.3339, 0.0499], ["N", 0.0, 0.5, 0.0628], ["N", 0.1667, 0.8333, 0.0628], ["N", 0.0, 0.0, 0.0628], ["N", 0.1667, 0.3333, 0.0628], ["N", 0.3333, 0.6667, 0.0628], ["N", 0.3333, 0.1667, 0.0628], ["N", 0.5, 0.5, 0.0628], ["N", 0.6667, 0.8333, 0.0628], ["N", 0.5, 0.0, 0.0628], ["N", 0.6667, 0.3333, 0.0628], ["N", 0.8333, 0.6667, 0.0628], ["N", 0.8333, 0.1667, 0.0628], ["Ga", 0.0, 0.5, 0.1008], ["Ga", 0.1667, 0.8333, 0.1008], ["Ga", 0.0, 0.0, 0.1008], ["Ga", 0.1667, 0.3333, 0.1008], ["Ga", 0.3333, 0.6667, 0.1008], ["Ga", 0.3333, 0.1667, 0.1008], ["Ga", 0.5, 0.5, 0.1008], ["Ga", 0.6667, 0.8333, 0.1008], ["Ga", 0.5, 0.0, 0.1008], ["Ga", 0.6667, 0.3333, 0.1008], ["Ga", 0.8333, 0.6667, 0.1008], ["Ga", 0.8333, 0.1667, 0.1008], ["N", 0.1667, 0.6667, 0.1132], ["N", 0.3333, 1.0, 0.1132], ["N", 0.1667, 0.1667, 0.1132], ["N", 0.3333, 0.5, 0.1132], ["N", 0.5, 0.8333, 0.1132], ["N", 0.5, 0.3333, 0.1132], ["N", 0.6667, 0.6667, 0.1132], ["N", 0.8333, 1.0, 0.1132], ["N", 0.6667, 0.1667, 0.1132], ["N", 0.8333, 0.5, 0.1132], ["N", 0.0, 0.8333, 0.1132], ["N", 1.0, 0.3333, 0.1132], ["Ga", 0.1667, 0.6667, 0.1511], ["Ga", 0.3333, 1.0, 0.1511], ["Ga", 0.1667, 0.1667, 0.1511], ["Ga", 0.3333, 0.5, 0.1511], ["Ga", 0.5, 0.8333, 0.1511], ["Ga", 0.5, 0.3333, 0.1511], ["Ga", 0.6667, 0.6667, 0.1511], ["Ga", 0.8333, 1.0, 0.1511], ["Ga", 0.6667, 0.1667, 0.1511], ["Ga", 0.8333, 0.5, 0.1511], ["Ga", 0.0, 0.8333, 0.1511], ["Ga", 1.0, 0.3333, 0.1511], ["N", 0.0, 0.5, 0.1636], ["N", 0.1667, 0.8333, 0.1636], ["N", 0.0, 0.0, 0.1636], ["N", 0.1667, 0.3333, 0.1636], ["N", 0.3333, 0.6667, 0.1636], ["N", 0.3333, 0.1667, 0.1636], ["N", 0.5, 0.5, 0.1636], ["N", 0.6667, 0.8333, 0.1636], ["N", 0.5, 0.0, 0.1636], ["N", 0.6667, 0.3333, 0.1636], ["N", 0.8333, 0.6667, 0.1636], ["N", 0.8333, 0.1667, 0.1636], ["Ga", 0.0, 0.5, 0.2015], ["Ga", 0.1667, 0.8333, 0.2015], ["Ga", 0.0, 0.0, 0.2015], ["Ga", 0.1667, 0.3333, 0.2015], ["Ga", 0.3333, 0.6667, 0.2015], ["Ga", 0.3333, 0.1667, 0.2015], ["Ga", 0.5, 0.5, 0.2015], ["Ga", 0.6667, 0.8333, 0.2015], ["Ga", 0.5, 0.0, 0.2015], ["Ga", 0.6667, 0.3333, 0.2015], ["Ga", 0.8333, 0.6667, 0.2015], ["Ga", 0.8333, 0.1667, 0.2015], ["N", 0.1667, 0.6667, 0.2139], ["N", 0.3333, 1.0, 0.2139], ["N", 0.1667, 0.1667, 0.2139], ["N", 0.3333, 0.5, 0.2139], ["N", 0.5, 0.8333, 0.2139], ["N", 0.5, 0.3333, 0.2139], ["N", 0.6667, 0.6667, 0.2139], ["N", 0.8333, 1.0, 0.2139], ["N", 0.6667, 0.1667, 0.2139], ["N", 0.8333, 0.5, 0.2139], ["N", 0.0, 0.8333, 0.2139], ["N", 1.0, 0.3333, 0.2139], ["H", 0.3333, 1.0, 0.2337], ["H", 0.1667, 0.1667, 0.2337], ["H", 0.3333, 0.5, 0.2337], ["H", 0.5, 0.8333, 0.2337], ["H", 0.6667, 0.6667, 0.2337], ["H", 0.6667, 0.1667, 0.2337], ["H", 0.8333, 0.5, 0.2337], ["H", 0.0, 0.8333, 0.2337], ["H", 1.0, 0.3333, 0.2337], ["O", 0.0492, 0.8966, 0.8437], ["O", 0.67, 0.608, 0.8315], ["O", 0.3171, 0.7615, 0.9209], ["Si", 0.6076, 0.4992, 0.8556], ["Si", 0.1131, 0.1586, 0.9472], ["P", 0.9015, 0.5499, 0.8631], ["P", 0.8562, 0.9867, 0.9128], ["O", 0.2521, 0.8298, 0.9678], ["O", 0.9347, 0.441, 0.8682], ["O", 0.0957, 0.97, 0.6266], ["O", 0.2535, 0.1946, 0.9304], ["P", 0.2001, 0.8043, 0.7239], ["O", 0.6907, 0.9254, 0.6679], ["P", 0.119, 0.0105, 0.8204], ["O", 0.6837, 0.8384, 0.5782], ["O", 0.5118, 0.518, 0.6567], ["O", 0.9685, 0.8145, 0.6688], ["Si", 0.7284, 0.7477, 0.5953], ["P", 0.1351, 0.5191, 0.7148], ["O", 0.8935, 0.9212, 0.7653], ["O", 0.7453, 0.5054, 0.8685], ["O", 0.2574, 0.5122, 0.7302], ["O", 0.4889, 0.3432, 0.8459], ["O", 0.8442, 0.8452, 0.9271], ["O", 0.3122, 0.6033, 0.881], ["Si", 0.8125, 0.092, 0.6638], ["O", 0.6977, 0.3693, 0.966], ["O", 0.2083, 0.1523, 0.8355], ["O", 0.0113, 0.5186, 0.9625], ["O", 0.4585, 0.9063, 0.6626], ["O", 0.799, 0.6739, 0.5796], ["O", 0.3441, 0.5331, 0.9268], ["P", 0.0079, 0.8834, 0.6964], ["O", 0.6033, 0.6303, 0.6128], ["P", 0.4785, 0.4515, 0.7819], ["P", 0.9063, 0.2006, 0.6108], ["O", 0.3108, 0.9949, 0.9262], ["O", 0.2559, 0.9005, 0.7453], ["O", 0.6723, 0.8364, 0.7377], ["O", 0.1012, 0.2421, 0.7014], ["O", 0.8845, 0.0835, 0.7318], ["O", 0.5149, 0.6007, 0.7922], ["P", 0.5334, 0.8152, 0.669], ["Si", 0.2656, 0.6061, 0.9106], ["O", 0.3656, 0.1699, 0.5797], ["P", 0.0906, 0.6701, 0.5979], ["O", 0.0586, 0.0204, 0.9652], ["O", 0.2216, 0.2408, 0.6594], ["O", 0.718, 0.208, 0.9283], ["Si", 0.6896, 0.3315, 0.9363], ["O", 0.0134, 0.1333, 0.6128], ["P", 0.4471, 0.5832, 0.9499], ["O", 0.5047, 0.738, 0.6417], ["O", 0.9836, 0.0155, 0.8111], ["O", 0.1782, 0.4015, 0.5795], ["O", 0.98, 0.5548, 0.5808], ["O", 0.5626, 0.0054, 0.9629], ["O", 0.4556, 0.4701, 0.9649], ["O", 0.5966, 0.4336, 0.7761], ["O", 0.8886, 0.8726, 0.7139], ["Si", 0.7081, 0.0857, 0.9473], ["O", 0.796, 0.1065, 0.6317], ["O", 0.7982, 0.6723, 0.9627], ["O", 0.5271, 0.5531, 0.8749], ["P", 0.239, 0.4344, 0.7576], ["O", 0.4954, 0.0341, 0.5791], ["O", 0.1447, 0.2955, 0.9637], ["O", 0.0618, 0.7991, 0.711], ["Si", 0.4046, 0.5728, 0.8603], ["O", 0.1216, 0.0361, 0.6926], ["P", 0.3514, 0.9384, 0.676], ["O", 0.2225, 0.8675, 0.6564], ["Si", 0.6026, 0.6915, 0.8174], ["Si", 0.2441, 0.8369, 0.937], ["P", 0.7466, 0.7613, 0.9498], ["O", 0.8291, 0.1987, 0.6846], ["O", 0.028, 0.7059, 0.6229], ["O", 0.5974, 0.6687, 0.936], ["O", 0.1516, 0.5398, 0.6871], ["O", 0.9571, 0.0719, 0.6659], ["O", 0.5302, 0.278, 0.9249], ["Si", 0.3755, 0.158, 0.9373], ["Si", 0.271, 0.5415, 0.5961], ["O", 0.9864, 0.348, 0.6175], ["O", 0.3834, 0.6605, 0.5772], ["O", 0.123, 0.2781, 0.751], ["O", 0.7267, 0.9864, 0.9249], ["O", 0.99, 0.1121, 0.9244], ["O", 0.2127, 0.4961, 0.7801], ["P", 0.4916, 0.5886, 0.6351], ["O", 0.0947, 0.5162, 0.9171], ["O", 0.6287, 0.2989, 0.58], ["O", 0.8256, 0.0846, 0.7879], ["O", 0.8442, 0.1556, 0.5833], ["O", 0.2922, 0.8254, 0.6994], ["O", 0.2232, 0.8076, 0.8478], ["O", 0.3482, 0.5126, 0.6203], ["O", 0.7272, 0.8552, 0.9683], ["O", 0.1681, 0.8057, 0.582], ["P", 0.8217, 0.926, 0.7382], ["O", 0.1877, 0.9752, 0.8005], ["O", 0.3042, 0.4232, 0.8459], ["O", 0.8547, 0.9673, 0.885], ["O", 0.9566, 0.6332, 0.8355], ["O", 0.4173, 0.6775, 0.9667], ["O", 0.1303, 0.6436, 0.7303], ["O", 0.7325, 0.8383, 0.8063], ["P", 0.9953, 0.9885, 0.6078], ["O", 0.0691, 0.7175, 0.9311], ["Si", 0.0129, 0.2407, 0.7265], ["P", 0.8528, 0.9716, 0.7928], ["P", 0.0003, 0.5554, 0.9346], ["O", 0.1884, 0.6211, 0.6089], ["O", 0.9978, 0.7028, 0.877], ["P", 0.4962, 0.165, 0.5918], ["O", 0.3955, 0.1583, 0.9679], ["O", 0.482, 0.7288, 0.6919], ["O", 0.4924, 0.1584, 0.6201], ["O", 0.8498, 0.8662, 0.6156], ["O", 0.3809, 0.4308, 0.7575], ["O", 0.8415, 0.1542, 0.966], ["O", 0.8462, 0.4785, 0.9247], ["O", 0.3951, 0.0793, 0.6839], ["P", 0.079, 0.773, 0.8499], ["P", 0.1065, 0.164, 0.6769], ["O", 0.3673, 0.3427, 0.8016], ["Si", 0.3414, 0.3127, 0.8326], ["Si", 0.0785, 0.8366, 0.6434], ["O", 0.0302, 0.9794, 0.5798], ["O", 0.4914, 0.6938, 0.8381], ["O", 0.0005, 0.3828, 0.7251]]}, "structure_after_r2scan": {"lattice_angstrom": [[9.567, 5.524, 0.0], [-9.567, 5.524, 0.0], [0.0, 0.0, 51.55]], "sites_fractional": [["Ga", 0.9959, 0.5033, 0.5452], ["Ga", 0.1664, 0.8307, 0.5452], ["Ga", 0.9999, 0.9985, 0.5434], ["Ga", 0.1667, 0.3414, 0.5457], ["Ga", 0.339, 0.6692, 0.5436], ["Ga", 0.3325, 0.1655, 0.5453], ["Ga", 0.4988, 0.5002, 0.5375], ["Ga", 0.6643, 0.8356, 0.5434], ["Ga", 0.4983, 0.0032, 0.5447], ["Ga", 0.6629, 0.33, 0.5456], ["Ga", 0.8277, 0.6654, 0.5451], ["Ga", 0.8318, 0.1666, 0.5466], ["N", 0.1671, 0.6646, 0.5324], ["N", 0.3277, 0.9973, 0.5318], ["N", 0.1665, 0.1713, 0.5336], ["N", 0.332, 0.4994, 0.5303], ["N", 0.5003, 0.8387, 0.5316], ["N", 0.4983, 0.3324, 0.5313], ["N", 0.6647, 0.6685, 0.5306], ["N", 0.8355, 0.0034, 0.5324], ["N", 0.6691, 0.1672, 0.5321], ["N", 0.8277, 0.4988, 0.5327], ["N", 0.9987, 0.8298, 0.5324], ["N", 0.996, 0.3353, 0.5334], ["Ga", 0.1665, 0.6664, 0.4944], ["Ga", 0.3324, 0.999, 0.4942], ["Ga", 0.1674, 0.1681, 0.4948], ["Ga", 0.3315, 0.4997, 0.4929], ["Ga", 0.5, 0.8347, 0.494], ["Ga", 0.5001, 0.3315, 0.4934], ["Ga", 0.6681, 0.6683, 0.493], ["Ga", 0.8339, 0.0016, 0.4943], ["Ga", 0.6675, 0.1665, 0.4945], ["Ga", 0.8321, 0.4995, 0.4946], ["Ga", 0.0003, 0.8324, 0.4943], ["Ga", 0.9986, 0.3333, 0.4949], ["N", 0.0, 0.5, 0.4815], ["N", 0.1667, 0.8333, 0.4815], ["N", 0.0, 0.0, 0.4815], ["N", 0.1667, 0.3333, 0.4815], ["N", 0.3333, 0.6667, 0.4815], ["N", 0.3333, 0.1667, 0.4815], ["N", 0.5, 0.5, 0.4815], ["N", 0.6667, 0.8333, 0.4815], ["N", 0.5, 0.0, 0.4815], ["N", 0.6667, 0.3333, 0.4815], ["N", 0.8333, 0.6667, 0.4815], ["N", 0.8333, 0.1667, 0.4815], ["Ga", 0.0, 0.5, 0.4435], ["Ga", 0.1667, 0.8333, 0.4435], ["Ga", 0.0, 0.0, 0.4435], ["Ga", 0.1667, 0.3333, 0.4435], ["Ga", 0.3333, 0.6667, 0.4435], ["Ga", 0.3333, 0.1667, 0.4435], ["Ga", 0.5, 0.5, 0.4435], ["Ga", 0.6667, 0.8333, 0.4435], ["Ga", 0.5, 0.0, 0.4435], ["Ga", 0.6667, 0.3333, 0.4435], ["Ga", 0.8333, 0.6667, 0.4435], ["Ga", 0.8333, 0.1667, 0.4435], ["N", 0.1667, 0.6667, 0.4311], ["N", 0.3333, 1.0, 0.4311], ["N", 0.1667, 0.1667, 0.4311], ["N", 0.3333, 0.5, 0.4311], ["N", 0.5, 0.8333, 0.4311], ["N", 0.5, 0.3333, 0.4311], ["N", 0.6667, 0.6667, 0.4311], ["N", 0.8333, 1.0, 0.4311], ["N", 0.6667, 0.1667, 0.4311], ["N", 0.8333, 0.5, 0.4311], ["N", 0.0, 0.8333, 0.4311], ["N", 1.0, 0.3333, 0.4311], ["Ga", 0.1667, 0.6667, 0.3931], ["Ga", 0.3333, 1.0, 0.3931], ["Ga", 0.1667, 0.1667, 0.3931], ["Ga", 0.3333, 0.5, 0.3931], ["Ga", 0.5, 0.8333, 0.3931], ["Ga", 0.5, 0.3333, 0.3931], ["Ga", 0.6667, 0.6667, 0.3931], ["Ga", 0.8333, 1.0, 0.3931], ["Ga", 0.6667, 0.1667, 0.3931], ["Ga", 0.8333, 0.5, 0.3931], ["Ga", 0.0, 0.8333, 0.3931], ["Ga", 1.0, 0.3333, 0.3931], ["N", 0.0, 0.5, 0.3807], ["N", 0.1667, 0.8333, 0.3807], ["N", 0.0, 0.0, 0.3807], ["N", 0.1667, 0.3333, 0.3807], ["N", 0.3333, 0.6667, 0.3807], ["N", 0.3333, 0.1667, 0.3807], ["N", 0.5, 0.5, 0.3807], ["N", 0.6667, 0.8333, 0.3807], ["N", 0.5, 0.0, 0.3807], ["N", 0.6667, 0.3333, 0.3807], ["N", 0.8333, 0.6667, 0.3807], ["N", 0.8333, 0.1667, 0.3807], ["Ga", 0.0, 0.5, 0.3428], ["Ga", 0.1667, 0.8333, 0.3428], ["Ga", 0.0, 0.0, 0.3428], ["Ga", 0.1667, 0.3333, 0.3428], ["Ga", 0.3333, 0.6667, 0.3428], ["Ga", 0.3333, 0.1667, 0.3428], ["Ga", 0.5, 0.5, 0.3428], ["Ga", 0.6667, 0.8333, 0.3428], ["Ga", 0.5, 0.0, 0.3428], ["Ga", 0.6667, 0.3333, 0.3428], ["Ga", 0.8333, 0.6667, 0.3428], ["Ga", 0.8333, 0.1667, 0.3428], ["N", 0.1667, 0.6667, 0.3303], ["N", 0.3333, 1.0, 0.3303], ["N", 0.1667, 0.1667, 0.3303], ["N", 0.3333, 0.5, 0.3303], ["N", 0.5, 0.8333, 0.3303], ["N", 0.5, 0.3333, 0.3303], ["N", 0.6667, 0.6667, 0.3303], ["N", 0.8333, 1.0, 0.3303], ["N", 0.6667, 0.1667, 0.3303], ["N", 0.8333, 0.5, 0.3303], ["N", 0.0, 0.8333, 0.3303], ["N", 1.0, 0.3333, 0.3303], ["H", 0.3333, 1.0, 0.3106], ["H", 0.1667, 0.1667, 0.3106], ["H", 0.3333, 0.5, 0.3106], ["H", 0.5, 0.8333, 0.3106], ["H", 0.6667, 0.6667, 0.3106], ["H", 0.6667, 0.1667, 0.3106], ["H", 0.8333, 0.5, 0.3106], ["H", 0.0, 0.8333, 0.3106], ["H", 1.0, 0.3333, 0.3106], ["Ga", 0.0011, 0.5013, 0.999], ["Ga", 0.1763, 0.8339, 0.9989], ["Ga", 0.0076, 0.003, 0.9995], ["Ga", 0.1637, 0.3271, 0.9987], ["Ga", 0.3405, 0.6685, 0.0005], ["Ga", 0.3379, 0.1638, 0.0004], ["Ga", 0.494, 0.4935, 0.0009], ["Ga", 0.6717, 0.8375, 0.0032], ["Ga", 0.5057, 0.0027, 0.9971], ["Ga", 0.6678, 0.3338, 0.0002], ["Ga", 0.8303, 0.6662, 0.9994], ["Ga", 0.8351, 0.1664, 0.0006], ["N", 0.1701, 0.6637, 0.0117], ["N", 0.3392, 0.9978, 0.0126], ["N", 0.1732, 0.1678, 0.0129], ["N", 0.3291, 0.4961, 0.0122], ["N", 0.5035, 0.8366, 0.0125], ["N", 0.5024, 0.3344, 0.0128], ["N", 0.6631, 0.6627, 0.0124], ["N", 0.8416, 0.0025, 0.0135], ["N", 0.6681, 0.1681, 0.0124], ["N", 0.837, 0.5042, 0.0118], ["N", 0.0032, 0.8306, 0.0105], ["N", 0.0017, 0.3361, 0.0117], ["Ga", 0.1669, 0.6661, 0.0499], ["Ga", 0.3348, 0.9996, 0.05], ["Ga", 0.1679, 0.1673, 0.0502], ["Ga", 0.3319, 0.4989, 0.0502], ["Ga", 0.4999, 0.8348, 0.0503], ["Ga", 0.5002, 0.3332, 0.0504], ["Ga", 0.6661, 0.6655, 0.0505], ["Ga", 0.8356, 0.0014, 0.0508], ["Ga", 0.666, 0.1662, 0.05], ["Ga", 0.8341, 0.5006, 0.0499], ["Ga", 0.0009, 0.8332, 0.0494], ["Ga", 0.0006, 0.3341, 0.0498], ["N", 0.0, 0.5, 0.0628], ["N", 0.1667, 0.8333, 0.0628], ["N", 0.0, 0.0, 0.0628], ["N", 0.1667, 0.3333, 0.0628], ["N", 0.3333, 0.6667, 0.0628], ["N", 0.3333, 0.1667, 0.0628], ["N", 0.5, 0.5, 0.0628], ["N", 0.6667, 0.8333, 0.0628], ["N", 0.5, 0.0, 0.0628], ["N", 0.6667, 0.3333, 0.0628], ["N", 0.8333, 0.6667, 0.0628], ["N", 0.8333, 0.1667, 0.0628], ["Ga", 0.0, 0.5, 0.1008], ["Ga", 0.1667, 0.8333, 0.1008], ["Ga", 0.0, 0.0, 0.1008], ["Ga", 0.1667, 0.3333, 0.1008], ["Ga", 0.3333, 0.6667, 0.1008], ["Ga", 0.3333, 0.1667, 0.1008], ["Ga", 0.5, 0.5, 0.1008], ["Ga", 0.6667, 0.8333, 0.1008], ["Ga", 0.5, 0.0, 0.1008], ["Ga", 0.6667, 0.3333, 0.1008], ["Ga", 0.8333, 0.6667, 0.1008], ["Ga", 0.8333, 0.1667, 0.1008], ["N", 0.1667, 0.6667, 0.1132], ["N", 0.3333, 1.0, 0.1132], ["N", 0.1667, 0.1667, 0.1132], ["N", 0.3333, 0.5, 0.1132], ["N", 0.5, 0.8333, 0.1132], ["N", 0.5, 0.3333, 0.1132], ["N", 0.6667, 0.6667, 0.1132], ["N", 0.8333, 1.0, 0.1132], ["N", 0.6667, 0.1667, 0.1132], ["N", 0.8333, 0.5, 0.1132], ["N", 0.0, 0.8333, 0.1132], ["N", 1.0, 0.3333, 0.1132], ["Ga", 0.1667, 0.6667, 0.1511], ["Ga", 0.3333, 1.0, 0.1511], ["Ga", 0.1667, 0.1667, 0.1511], ["Ga", 0.3333, 0.5, 0.1511], ["Ga", 0.5, 0.8333, 0.1511], ["Ga", 0.5, 0.3333, 0.1511], ["Ga", 0.6667, 0.6667, 0.1511], ["Ga", 0.8333, 1.0, 0.1511], ["Ga", 0.6667, 0.1667, 0.1511], ["Ga", 0.8333, 0.5, 0.1511], ["Ga", 0.0, 0.8333, 0.1511], ["Ga", 1.0, 0.3333, 0.1511], ["N", 0.0, 0.5, 0.1636], ["N", 0.1667, 0.8333, 0.1636], ["N", 0.0, 0.0, 0.1636], ["N", 0.1667, 0.3333, 0.1636], ["N", 0.3333, 0.6667, 0.1636], ["N", 0.3333, 0.1667, 0.1636], ["N", 0.5, 0.5, 0.1636], ["N", 0.6667, 0.8333, 0.1636], ["N", 0.5, 0.0, 0.1636], ["N", 0.6667, 0.3333, 0.1636], ["N", 0.8333, 0.6667, 0.1636], ["N", 0.8333, 0.1667, 0.1636], ["Ga", 0.0, 0.5, 0.2015], ["Ga", 0.1667, 0.8333, 0.2015], ["Ga", 0.0, 0.0, 0.2015], ["Ga", 0.1667, 0.3333, 0.2015], ["Ga", 0.3333, 0.6667, 0.2015], ["Ga", 0.3333, 0.1667, 0.2015], ["Ga", 0.5, 0.5, 0.2015], ["Ga", 0.6667, 0.8333, 0.2015], ["Ga", 0.5, 0.0, 0.2015], ["Ga", 0.6667, 0.3333, 0.2015], ["Ga", 0.8333, 0.6667, 0.2015], ["Ga", 0.8333, 0.1667, 0.2015], ["N", 0.1667, 0.6667, 0.2139], ["N", 0.3333, 1.0, 0.2139], ["N", 0.1667, 0.1667, 0.2139], ["N", 0.3333, 0.5, 0.2139], ["N", 0.5, 0.8333, 0.2139], ["N", 0.5, 0.3333, 0.2139], ["N", 0.6667, 0.6667, 0.2139], ["N", 0.8333, 1.0, 0.2139], ["N", 0.6667, 0.1667, 0.2139], ["N", 0.8333, 0.5, 0.2139], ["N", 0.0, 0.8333, 0.2139], ["N", 1.0, 0.3333, 0.2139], ["H", 0.3333, 1.0, 0.2337], ["H", 0.1667, 0.1667, 0.2337], ["H", 0.3333, 0.5, 0.2337], ["H", 0.5, 0.8333, 0.2337], ["H", 0.6667, 0.6667, 0.2337], ["H", 0.6667, 0.1667, 0.2337], ["H", 0.8333, 0.5, 0.2337], ["H", 0.0, 0.8333, 0.2337], ["H", 1.0, 0.3333, 0.2337], ["O", 0.9549, 0.8716, 0.8368], ["O", 0.6058, 0.5688, 0.8217], ["O", 0.3071, 0.7577, 0.9194], ["Si", 0.5466, 0.46, 0.8457], ["Si", 0.108, 0.1584, 0.947], ["P", 0.8439, 0.5346, 0.8595], ["P", 0.8518, 0.988, 0.9127], ["O", 0.2403, 0.8256, 0.9665], ["O", 0.8969, 0.4507, 0.8709], ["O", 0.0878, 0.9618, 0.6242], ["O", 0.2468, 0.193, 0.93], ["P", 0.1904, 0.8057, 0.722], ["O", 0.6759, 0.9185, 0.6683], ["P", 0.0401, 0.9891, 0.8147], ["O", 0.676, 0.8331, 0.578], ["O", 0.5042, 0.5254, 0.6575], ["O", 0.9611, 0.8057, 0.6661], ["Si", 0.7191, 0.7409, 0.595], ["P", 0.1188, 0.529, 0.7041], ["O", 0.8428, 0.9003, 0.7583], ["O", 0.6817, 0.4541, 0.8567], ["O", 0.2245, 0.4973, 0.7194], ["O", 0.416, 0.308, 0.8372], ["O", 0.8399, 0.8471, 0.9271], ["O", 0.2903, 0.5934, 0.8789], ["Si", 0.8045, 0.0742, 0.6621], ["O", 0.6895, 0.3659, 0.9659], ["O", 0.1278, 0.1289, 0.8305], ["O", 0.0054, 0.5215, 0.962], ["O", 0.4574, 0.918, 0.6613], ["O", 0.7895, 0.6665, 0.5794], ["O", 0.3404, 0.5356, 0.9253], ["P", 0.9882, 0.8715, 0.6941], ["O", 0.5943, 0.6262, 0.6127], ["P", 0.3934, 0.4113, 0.7756], ["P", 0.8973, 0.1962, 0.6104], ["O", 0.3047, 0.9935, 0.9255], ["O", 0.2401, 0.8881, 0.7452], ["O", 0.6359, 0.8301, 0.7282], ["O", 0.0889, 0.248, 0.692], ["O", 0.8658, 0.0636, 0.7212], ["O", 0.4421, 0.5671, 0.7844], ["P", 0.5144, 0.8129, 0.6674], ["Si", 0.2544, 0.6019, 0.9091], ["O", 0.3623, 0.1659, 0.5798], ["P", 0.0851, 0.6637, 0.5972], ["O", 0.0533, 0.0207, 0.9651], ["O", 0.2092, 0.2005, 0.654], ["O", 0.7116, 0.207, 0.9283], ["Si", 0.6827, 0.3304, 0.9361], ["O", 0.999, 0.1244, 0.612], ["P", 0.4412, 0.5844, 0.9489], ["O", 0.4956, 0.7411, 0.6397], ["O", 0.9129, 0.0019, 0.8034], ["O", 0.1725, 0.3947, 0.5794], ["O", 0.9754, 0.5481, 0.5802], ["O", 0.5582, 0.005, 0.9629], ["O", 0.4502, 0.4719, 0.9641], ["O", 0.5051, 0.3806, 0.772], ["O", 0.8554, 0.8431, 0.7085], ["Si", 0.7032, 0.0856, 0.9471], ["O", 0.7841, 0.1047, 0.6316], ["O", 0.7925, 0.6727, 0.9624], ["O", 0.4831, 0.5229, 0.867], ["P", 0.1733, 0.414, 0.7467], ["O", 0.493, 0.0311, 0.5791], ["O", 0.1416, 0.2957, 0.9636], ["O", 0.0508, 0.8004, 0.7098], ["Si", 0.3605, 0.551, 0.8554], ["O", 0.0978, 0.0278, 0.6922], ["P", 0.3464, 0.9504, 0.6735], ["O", 0.2199, 0.8707, 0.6538], ["Si", 0.5394, 0.6567, 0.8088], ["Si", 0.2351, 0.8341, 0.9357], ["P", 0.7412, 0.7618, 0.9495], ["O", 0.8344, 0.1838, 0.6846], ["O", 0.0202, 0.6977, 0.6218], ["O", 0.5925, 0.6706, 0.9354], ["O", 0.15, 0.5786, 0.6775], ["O", 0.943, 0.0527, 0.6618], ["O", 0.5234, 0.2765, 0.9247], ["Si", 0.3686, 0.156, 0.9367], ["Si", 0.2637, 0.5353, 0.596], ["O", 0.9795, 0.3418, 0.618], ["O", 0.3766, 0.6547, 0.5772], ["O", 0.0467, 0.2713, 0.7387], ["O", 0.7222, 0.9872, 0.9247], ["O", 0.9843, 0.1136, 0.9245], ["O", 0.1533, 0.4876, 0.7681], ["P", 0.4832, 0.5897, 0.6349], ["O", 0.085, 0.5109, 0.9167], ["O", 0.6257, 0.2961, 0.5799], ["O", 0.7376, 0.0397, 0.7783], ["O", 0.8331, 0.1547, 0.5832], ["O", 0.2914, 0.8484, 0.698], ["O", 0.1488, 0.8319, 0.8548], ["O", 0.3401, 0.5076, 0.6204], ["O", 0.7201, 0.8542, 0.9682], ["O", 0.1636, 0.7995, 0.5816], ["P", 0.7858, 0.9124, 0.7299], ["O", 0.1148, 0.9515, 0.7964], ["O", 0.2435, 0.4019, 0.8426], ["O", 0.8522, 0.9701, 0.8849], ["O", 0.9216, 0.6223, 0.8333], ["O", 0.4084, 0.6762, 0.9658], ["O", 0.1224, 0.644, 0.724], ["O", 0.6722, 0.8004, 0.7974], ["P", 0.9845, 0.981, 0.6068], ["O", 0.0603, 0.715, 0.9292], ["Si", 0.9536, 0.2329, 0.7097], ["P", 0.7827, 0.9405, 0.7841], ["P", 0.9924, 0.5538, 0.9338], ["O", 0.1813, 0.6143, 0.6087], ["O", 0.8915, 0.6875, 0.8729], ["P", 0.4937, 0.1621, 0.5919], ["O", 0.3861, 0.1545, 0.9674], ["O", 0.4517, 0.721, 0.6891], ["O", 0.4917, 0.1562, 0.6201], ["O", 0.84, 0.8596, 0.6152], ["O", 0.3015, 0.3869, 0.7505], ["O", 0.8365, 0.1546, 0.9659], ["O", 0.8373, 0.4771, 0.9248], ["O", 0.39, 0.0939, 0.6791], ["P", 0.0011, 0.77, 0.8494], ["P", 0.097, 0.1483, 0.6726], ["O", 0.2767, 0.3173, 0.7961], ["Si", 0.2655, 0.2861, 0.827], ["Si", 0.0725, 0.8309, 0.6416], ["O", 0.0174, 0.9732, 0.5788], ["O", 0.4397, 0.6655, 0.8317], ["O", 0.9738, 0.3969, 0.7091]]}, "definitions": "The barrier for holes is the channel's valence edge less the insulator's, and that for electrons is the insulator's conduction edge less the channel's. By our own rule, the glass's valence edge passes over one filled level for every 20 anions, which in oxides usually puts it 0.2 to 0.7 eV under the highest, and with nitrogen can put it further. Its conduction edge passes over up to as many empty levels that are spread over fewer than ten atoms.", "run_times": ["r²SCAN and HSE06 on the channel's crystal (4 atoms): 11 s on 16 vCPUs (Intel Xeon).", "melt, quench and vibrations of the glass with PET-MAD, 6 runs (109 atoms): 1,825 to 2,871 s each on 4 vCPUs (AMD EPYC).", "r²SCAN relaxation of the glass in the DFT code, 5 runs (109 atoms): 256 to 738 s each on 16 vCPUs (Intel Xeon).", "levels of the glass in the DFT code, once with HSE06 and twice with dielectric-dependent PBE0, 5 runs (109 atoms): 315 to 502 s each on 16 vCPUs (Intel Xeon).", "r²SCAN relaxation of the glass in the DFT code, with no result: 1,311 s on 16 vCPUs (Intel Xeon).", "melt and quench of the insulator on the channel with PET-MAD, 10 runs (299 atoms): 654 to 2,004 s each on 16 vCPUs (AMD EPYC, Intel Xeon).", "r²SCAN relaxation of the stack in the DFT code, 10 runs (389 atoms): 592 to 1,245 s each on 16 vCPUs (Intel Xeon)."]}